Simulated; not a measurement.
{"formula": "Sr4MnF10", "space_group": "I4/m", "property": "electric field gradients and quadrupole couplings", "method": {"name": "r²SCAN+U (U = 1.7 eV on Mn)", "program": "dft", "known_error": "In our tests on 74 crystals, none a known magnet or with a U, 83 quadrupole couplings lay typically 10% from the measured ones, but small ones can be far off, and in four salts with nearly degenerate d orbitals Fe's Mössbauer splittings were mostly 1.6 to 3 times too large."}, "notes": ["The gradients are for atoms at rest. Vzz is the tensor's principal value of largest size. A coupling is the size of eQVzz/h, for the isotope's tabulated quadrupole moment Q (Stone, IAEA, INDC(NDS)-0833, 2021). A site's number counts its element's sites in the structure's order.", "The gradients are those of the magnetic state, whose order, uneven filling of the orbitals or slight distortion can give a site a gradient or an asymmetry that the structure's symmetry forbids. Where it makes a site's atoms differ, the largest is given. An NQR line leaves out the hyperfine field of that order, which would split it.", "The remaining notes are on the crystal's structure and ground state.", "In our tests on five chlorides and bromides, the gap in r²SCAN with a U was up to 1.5 eV too narrow. We have tested no fluoride, whose gap may be several eV too narrow.", "r²SCAN+U can choose the wrong magnetic order, or give one to a crystal that really has none."], "caution": "The crystal's structure or ground state is in some doubt; see the notes after the results.", "values": {"sites": {"Sr": {"Vzz_1e21_V_per_m2": 1.62, "asymmetry": 0.75, "isotope": "87Sr", "quadrupole_coupling_size_MHz": 12.0, "highest_NQR_line_MHz": 1.9}, "Mn": {"Vzz_1e21_V_per_m2": 0.033, "asymmetry": 0.0, "Vzz_axis": "along c", "isotope": "55Mn", "quadrupole_coupling_size_MHz": 0.266, "highest_NQR_line_MHz": 0.08}, "F1": {"Vzz_1e21_V_per_m2": -0.32, "asymmetry": 0.0}, "F2": {"Vzz_1e21_V_per_m2": 2.62, "asymmetry": 0.15}}}, "structure": {"cell": {"a": 8.957, "c": 5.677}, "sites": [["Sr", "8h", 0.2035, 0.3988, 0], ["Mn", "2a", 0, 0, 0], ["F", "4d", 0, 0.5, 0.25], ["F", "16i", 0.0956, 0.1896, 0.2362]], "relaxed_in": "r²SCAN+U (U = 1.7 eV on Mn)", "starting_structure": "a calculated one from the Alexandria database"}, "ground_state": {"method": "r²SCAN+U", "program": "dft", "energy_above_hull_meV_per_atom": 35, "magnetic_order": "ferromagnetic", "kind_of_order_is_decided_in_this_method": false}, "notes_on_the_results": {"notes": ["By Löwdin's projections, Mn's d orbitals hold 5.14 electrons, and dxy + dx²−y² − (dxz + dyz)/2 − dz² is 0.00, with z along the axis of Vzz. These counts move charge from anions to cations, so they compare only between sites with like neighbours, and to about 0.03 electron. A positive imbalance makes Vzz more positive, but uneven p orbitals, which aren't counted, often outweigh it.", "The remaining notes are on the crystal's structure and ground state.", "The magnetic order is undecided, since the lowest states are too close to rank with confidence.", "The gap depends on the order: in r²SCAN+U and on the same k-points, another state, with opposed spins and no net moment, has a gap that is 0.24 eV wider."]}, "run_times": {"this_property": ["r²SCAN+U single point with electric field gradients (15 atoms, 256 k-points, spin-polarised): 16 s on 16 vCPUs (AMD EPYC).", "r²SCAN+U single point (15 atoms, 256 k-points, spin-polarised): 20 s on 16 vCPUs (AMD EPYC).", "Together these used 9.6 vCPU-minutes."]}}